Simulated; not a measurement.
{"material": "amorphous Ba₀.₇Si₀.₃O₁.₃ on GaN", "family": "amorphous insulators on GaN and silicon carbide", "design": {"channel": "GaN", "host": "Ba", "guest": "Si", "share": 0.3, "nitrogen": 0}, "what": "one periodic stack of amorphous Ba₀.₇Si₀.₃O₁.₃ and GaN(0001), with two interfaces", "formula": "Ba31Ga120H18N120O66Si13", "method": "Quenched from the melt with the learned potential PET-MAD, and partly relaxed in r²SCAN with the channel's inner planes held. The barriers use this stack's line-up, HSE06 edges for the channel, and dielectric-dependent PBE0 edges for the vibrating glass. The channel is two mirrored halves, whose backs are capped with hydrogen and face each other across a gap.", "check_against_measurements": {"summary": "Barriers for holes were compared with 18 photoemission values from three groups, mostly of simple oxides on GaN. A change of insulator within one group's values was 0.63 eV off, against 1.03 eV for predicting no change, but among the metal oxides alone it was hardly better than predicting no change. Barriers for electrons failed the same check (1.6 eV off, no better than no change), and oxynitrides, the interface's own dipole and the other properties are unchecked.", "properties": {"barrier for holes": {"bar": "missed, with an error in a change of 0.63 eV, where 0.5 was allowed and predicting no change gives 1.03", "least_change_taken_as_resolved": "0.65 eV"}}, "failed": {"barrier for electrons": "an error in a change of 1.63 eV, against a bar of 0.50 and 1.60 for predicting no change"}}, "known_limit": "Against 12 measured cases on GaN and SiC, ten of this method's conduction edges were within about 0.8 eV, as often high as low. MgO's was about 3 eV too low, and that of an oxide of Al and Ti 1.5 eV too high. So a change in the barrier for electrons between insulators was no better than predicting none.", "caveats": ["By our own rule, a cell is partly crystallised if its cations' strongest Bragg peak is over half a perfect crystal's. Glassy ones have 0.15 to 0.4 of it, and some lie between.", "The hybrid's gaps of these glasses can miss those of real films by about 2 eV either way. Silica's is 9.9 eV against a measured 8.9 (Afanas'ev and Stesmans, 2000), and MgO's barriers on GaN are 2.3 eV for holes and 0.1 for electrons, against a measured 1.2 and 2.8 (Supardan and colleagues, 2019)."], "quench_ps": 13.8, "partly_crystallised": false, "strongest_bragg_peak_of_the_cations": 0.293, "barriers_ev": {"electrons": 2.277, "holes": 0.049}, "r2scan_gap_at_one_k_point_ev": 1.033, "largest_force_left_ev_angstrom": 0.272, "structure_from_learned_potential": {"lattice_angstrom": [[9.567, 5.524, 0.0], [-9.567, 5.524, 0.0], [0.0, 0.0, 50.21]], "sites_fractional": [["Ga", 0.9986, 0.5012, 0.5621], ["Ga", 0.1895, 0.8263, 0.5577], ["Ga", 0.9989, 0.9904, 0.5621], ["Ga", 0.156, 0.3231, 0.5617], ["Ga", 0.327, 0.6752, 0.558], ["Ga", 0.3332, 0.1638, 0.5635], ["Ga", 0.4913, 0.5024, 0.563], ["Ga", 0.667, 0.8345, 0.5514], ["Ga", 0.5141, 0.999, 0.562], ["Ga", 0.6626, 0.3378, 0.5615], ["Ga", 0.8378, 0.6685, 0.5508], ["Ga", 0.8258, 0.1643, 0.5522], ["N", 0.1563, 0.6542, 0.5433], ["N", 0.3453, 0.0026, 0.5476], ["N", 0.1628, 0.1589, 0.548], ["N", 0.3244, 0.5004, 0.5483], ["N", 0.5008, 0.8317, 0.5446], ["N", 0.4948, 0.3372, 0.5482], ["N", 0.667, 0.6662, 0.5463], ["N", 0.8364, 0.0005, 0.5458], ["N", 0.6638, 0.1726, 0.5453], ["N", 0.8318, 0.4984, 0.5462], ["N", 0.0126, 0.8321, 0.5466], ["N", 0.9947, 0.3323, 0.5467], ["Ga", 0.1646, 0.6648, 0.5059], ["Ga", 0.3358, 0.0022, 0.5082], ["Ga", 0.1676, 0.1664, 0.5087], ["Ga", 0.3316, 0.4996, 0.5085], ["Ga", 0.4975, 0.8335, 0.5059], ["Ga", 0.4986, 0.3333, 0.5089], ["Ga", 0.664, 0.6637, 0.5058], ["Ga", 0.8362, 0.0011, 0.5057], ["Ga", 0.6639, 0.1674, 0.5066], ["Ga", 0.8335, 0.4963, 0.5069], ["Ga", 0.0044, 0.8358, 0.5066], ["Ga", 0.0023, 0.336, 0.5073], ["N", 0.0, 0.5, 0.4943], ["N", 0.1667, 0.8333, 0.4943], ["N", 0.0, 0.0, 0.4943], ["N", 0.1667, 0.3333, 0.4943], ["N", 0.3333, 0.6667, 0.4943], ["N", 0.3333, 0.1667, 0.4943], ["N", 0.5, 0.5, 0.4943], ["N", 0.6667, 0.8333, 0.4943], ["N", 0.5, 0.0, 0.4943], ["N", 0.6667, 0.3333, 0.4943], ["N", 0.8333, 0.6667, 0.4943], ["N", 0.8333, 0.1667, 0.4943], ["Ga", 0.0, 0.5, 0.4554], ["Ga", 0.1667, 0.8333, 0.4554], ["Ga", 0.0, 0.0, 0.4554], ["Ga", 0.1667, 0.3333, 0.4554], ["Ga", 0.3333, 0.6667, 0.4554], ["Ga", 0.3333, 0.1667, 0.4554], ["Ga", 0.5, 0.5, 0.4554], ["Ga", 0.6667, 0.8333, 0.4554], ["Ga", 0.5, 0.0, 0.4554], ["Ga", 0.6667, 0.3333, 0.4554], ["Ga", 0.8333, 0.6667, 0.4554], ["Ga", 0.8333, 0.1667, 0.4554], ["N", 0.1667, 0.6667, 0.4426], ["N", 0.3333, 1.0, 0.4426], ["N", 0.1667, 0.1667, 0.4426], ["N", 0.3333, 0.5, 0.4426], ["N", 0.5, 0.8333, 0.4426], ["N", 0.5, 0.3333, 0.4426], ["N", 0.6667, 0.6667, 0.4426], ["N", 0.8333, 1.0, 0.4426], ["N", 0.6667, 0.1667, 0.4426], ["N", 0.8333, 0.5, 0.4426], ["N", 0.0, 0.8333, 0.4426], ["N", 1.0, 0.3333, 0.4426], ["Ga", 0.1667, 0.6667, 0.4036], ["Ga", 0.3333, 1.0, 0.4036], ["Ga", 0.1667, 0.1667, 0.4036], ["Ga", 0.3333, 0.5, 0.4036], ["Ga", 0.5, 0.8333, 0.4036], ["Ga", 0.5, 0.3333, 0.4036], ["Ga", 0.6667, 0.6667, 0.4036], ["Ga", 0.8333, 1.0, 0.4036], ["Ga", 0.6667, 0.1667, 0.4036], ["Ga", 0.8333, 0.5, 0.4036], ["Ga", 0.0, 0.8333, 0.4036], ["Ga", 1.0, 0.3333, 0.4036], ["N", 0.0, 0.5, 0.3909], ["N", 0.1667, 0.8333, 0.3909], ["N", 0.0, 0.0, 0.3909], ["N", 0.1667, 0.3333, 0.3909], ["N", 0.3333, 0.6667, 0.3909], ["N", 0.3333, 0.1667, 0.3909], ["N", 0.5, 0.5, 0.3909], ["N", 0.6667, 0.8333, 0.3909], ["N", 0.5, 0.0, 0.3909], ["N", 0.6667, 0.3333, 0.3909], ["N", 0.8333, 0.6667, 0.3909], ["N", 0.8333, 0.1667, 0.3909], ["Ga", 0.0, 0.5, 0.3519], ["Ga", 0.1667, 0.8333, 0.3519], ["Ga", 0.0, 0.0, 0.3519], ["Ga", 0.1667, 0.3333, 0.3519], ["Ga", 0.3333, 0.6667, 0.3519], ["Ga", 0.3333, 0.1667, 0.3519], ["Ga", 0.5, 0.5, 0.3519], ["Ga", 0.6667, 0.8333, 0.3519], ["Ga", 0.5, 0.0, 0.3519], ["Ga", 0.6667, 0.3333, 0.3519], ["Ga", 0.8333, 0.6667, 0.3519], ["Ga", 0.8333, 0.1667, 0.3519], ["N", 0.1667, 0.6667, 0.3392], ["N", 0.3333, 1.0, 0.3392], ["N", 0.1667, 0.1667, 0.3392], ["N", 0.3333, 0.5, 0.3392], ["N", 0.5, 0.8333, 0.3392], ["N", 0.5, 0.3333, 0.3392], ["N", 0.6667, 0.6667, 0.3392], ["N", 0.8333, 1.0, 0.3392], ["N", 0.6667, 0.1667, 0.3392], ["N", 0.8333, 0.5, 0.3392], ["N", 0.0, 0.8333, 0.3392], ["N", 1.0, 0.3333, 0.3392], ["H", 0.3333, 1.0, 0.3188], ["H", 0.1667, 0.1667, 0.3188], ["H", 0.3333, 0.5, 0.3188], ["H", 0.5, 0.8333, 0.3188], ["H", 0.6667, 0.6667, 0.3188], ["H", 0.6667, 0.1667, 0.3188], ["H", 0.8333, 0.5, 0.3188], ["H", 0.0, 0.8333, 0.3188], ["H", 1.0, 0.3333, 0.3188], ["Ga", 0.9976, 0.4973, 0.001], ["Ga", 0.1669, 0.8305, 0.0014], ["Ga", 0.0016, 0.9991, 0.0012], ["Ga", 0.1665, 0.3338, 0.0024], ["Ga", 0.3395, 0.664, 0.0009], ["Ga", 0.3296, 0.1674, 0.0015], ["Ga", 0.5041, 0.5034, 0.0006], ["Ga", 0.6691, 0.8339, 0.002], ["Ga", 0.5046, 0.9977, 0.9992], ["Ga", 0.6523, 0.3218, 0.9977], ["Ga", 0.8332, 0.6646, 0.9997], ["Ga", 0.8327, 0.1634, 1.0], ["N", 0.1701, 0.6635, 0.0129], ["N", 0.3365, 0.0007, 0.011], ["N", 0.1656, 0.1655, 0.0143], ["N", 0.3352, 0.4975, 0.0136], ["N", 0.5016, 0.8328, 0.0138], ["N", 0.4967, 0.3335, 0.0127], ["N", 0.6719, 0.6693, 0.0135], ["N", 0.8354, 0.9992, 0.0133], ["N", 0.6663, 0.1661, 0.0122], ["N", 0.8239, 0.4914, 0.0114], ["N", 1.0, 0.8313, 0.0131], ["N", 0.9967, 0.3311, 0.0128], ["Ga", 0.1675, 0.666, 0.0519], ["Ga", 0.3343, 0.0001, 0.0514], ["Ga", 0.1666, 0.1664, 0.0526], ["Ga", 0.334, 0.5, 0.0523], ["Ga", 0.5001, 0.8335, 0.0522], ["Ga", 0.5004, 0.3339, 0.0518], ["Ga", 0.6679, 0.6672, 0.0522], ["Ga", 0.8338, 0.0001, 0.0521], ["Ga", 0.6667, 0.1671, 0.0513], ["Ga", 0.8312, 0.4984, 0.0511], ["Ga", 0.9995, 0.8329, 0.0519], ["Ga", 0.999, 0.3328, 0.0519], ["N", 0.0, 0.5, 0.0645], ["N", 0.1667, 0.8333, 0.0645], ["N", 0.0, 0.0, 0.0645], ["N", 0.1667, 0.3333, 0.0645], ["N", 0.3333, 0.6667, 0.0645], ["N", 0.3333, 0.1667, 0.0645], ["N", 0.5, 0.5, 0.0645], ["N", 0.6667, 0.8333, 0.0645], ["N", 0.5, 0.0, 0.0645], ["N", 0.6667, 0.3333, 0.0645], ["N", 0.8333, 0.6667, 0.0645], ["N", 0.8333, 0.1667, 0.0645], ["Ga", 0.0, 0.5, 0.1035], ["Ga", 0.1667, 0.8333, 0.1035], ["Ga", 0.0, 0.0, 0.1035], ["Ga", 0.1667, 0.3333, 0.1035], ["Ga", 0.3333, 0.6667, 0.1035], ["Ga", 0.3333, 0.1667, 0.1035], ["Ga", 0.5, 0.5, 0.1035], ["Ga", 0.6667, 0.8333, 0.1035], ["Ga", 0.5, 0.0, 0.1035], ["Ga", 0.6667, 0.3333, 0.1035], ["Ga", 0.8333, 0.6667, 0.1035], ["Ga", 0.8333, 0.1667, 0.1035], ["N", 0.1667, 0.6667, 0.1162], ["N", 0.3333, 1.0, 0.1162], ["N", 0.1667, 0.1667, 0.1162], ["N", 0.3333, 0.5, 0.1162], ["N", 0.5, 0.8333, 0.1162], ["N", 0.5, 0.3333, 0.1162], ["N", 0.6667, 0.6667, 0.1162], ["N", 0.8333, 1.0, 0.1162], ["N", 0.6667, 0.1667, 0.1162], ["N", 0.8333, 0.5, 0.1162], ["N", 0.0, 0.8333, 0.1162], ["N", 1.0, 0.3333, 0.1162], ["Ga", 0.1667, 0.6667, 0.1552], ["Ga", 0.3333, 1.0, 0.1552], ["Ga", 0.1667, 0.1667, 0.1552], ["Ga", 0.3333, 0.5, 0.1552], ["Ga", 0.5, 0.8333, 0.1552], ["Ga", 0.5, 0.3333, 0.1552], ["Ga", 0.6667, 0.6667, 0.1552], ["Ga", 0.8333, 1.0, 0.1552], ["Ga", 0.6667, 0.1667, 0.1552], ["Ga", 0.8333, 0.5, 0.1552], ["Ga", 0.0, 0.8333, 0.1552], ["Ga", 1.0, 0.3333, 0.1552], ["N", 0.0, 0.5, 0.1679], ["N", 0.1667, 0.8333, 0.1679], ["N", 0.0, 0.0, 0.1679], ["N", 0.1667, 0.3333, 0.1679], ["N", 0.3333, 0.6667, 0.1679], ["N", 0.3333, 0.1667, 0.1679], ["N", 0.5, 0.5, 0.1679], ["N", 0.6667, 0.8333, 0.1679], ["N", 0.5, 0.0, 0.1679], ["N", 0.6667, 0.3333, 0.1679], ["N", 0.8333, 0.6667, 0.1679], ["N", 0.8333, 0.1667, 0.1679], ["Ga", 0.0, 0.5, 0.2069], ["Ga", 0.1667, 0.8333, 0.2069], ["Ga", 0.0, 0.0, 0.2069], ["Ga", 0.1667, 0.3333, 0.2069], ["Ga", 0.3333, 0.6667, 0.2069], ["Ga", 0.3333, 0.1667, 0.2069], ["Ga", 0.5, 0.5, 0.2069], ["Ga", 0.6667, 0.8333, 0.2069], ["Ga", 0.5, 0.0, 0.2069], ["Ga", 0.6667, 0.3333, 0.2069], ["Ga", 0.8333, 0.6667, 0.2069], ["Ga", 0.8333, 0.1667, 0.2069], ["N", 0.1667, 0.6667, 0.2197], ["N", 0.3333, 1.0, 0.2197], ["N", 0.1667, 0.1667, 0.2197], ["N", 0.3333, 0.5, 0.2197], ["N", 0.5, 0.8333, 0.2197], ["N", 0.5, 0.3333, 0.2197], ["N", 0.6667, 0.6667, 0.2197], ["N", 0.8333, 1.0, 0.2197], ["N", 0.6667, 0.1667, 0.2197], ["N", 0.8333, 0.5, 0.2197], ["N", 0.0, 0.8333, 0.2197], ["N", 1.0, 0.3333, 0.2197], ["H", 0.3333, 1.0, 0.24], ["H", 0.1667, 0.1667, 0.24], ["H", 0.3333, 0.5, 0.24], ["H", 0.5, 0.8333, 0.24], ["H", 0.6667, 0.6667, 0.24], ["H", 0.6667, 0.1667, 0.24], ["H", 0.8333, 0.5, 0.24], ["H", 0.0, 0.8333, 0.24], ["H", 1.0, 0.3333, 0.24], ["O", 0.2766, 0.9135, 0.6972], ["O", 0.1692, 0.9802, 0.8892], ["O", 0.2567, 0.2927, 0.8359], ["Ba", 0.9533, 0.2295, 0.6848], ["O", 0.3673, 0.9107, 0.8861], ["O", 0.7722, 0.2927, 0.663], ["O", 0.3516, 0.1259, 0.6637], ["O", 0.3022, 0.1839, 0.963], ["O", 0.1226, 0.8814, 0.6537], ["O", 0.1215, 0.1835, 0.9218], ["Si", 0.3951, 0.201, 0.7699], ["Ba", 0.2548, 0.5342, 0.6193], ["O", 0.9196, 0.4025, 0.7207], ["O", 0.589, 0.3823, 0.6977], ["Ba", 0.2338, 0.052, 0.8272], ["Si", 0.7917, 0.6702, 0.853], ["Ba", 0.6571, 0.1271, 0.7907], ["Ba", 0.2739, 0.658, 0.6863], ["O", 0.4905, 0.5459, 0.5978], ["Si", 0.0087, 0.4362, 0.7483], ["O", 0.6122, 0.0164, 0.593], ["O", 0.8103, 0.1255, 0.964], ["Ba", 0.6857, 0.4168, 0.7459], ["O", 0.1549, 0.3163, 0.9661], ["Ba", 0.1027, 0.1117, 0.6298], ["Ba", 0.9418, 0.709, 0.6196], ["O", 0.9187, 0.7762, 0.8339], ["O", 0.3878, 0.6597, 0.9654], ["O", 0.4707, 0.1499, 0.7479], ["Ba", 0.3221, 0.7881, 0.9306], ["O", 0.1465, 0.801, 0.9652], ["O", 0.8203, 0.3748, 0.8837], ["Ba", 0.3433, 0.337, 0.7008], ["O", 0.4613, 0.3389, 0.9227], ["O", 0.9846, 0.8247, 0.7622], ["Ba", 0.6745, 0.8413, 0.6235], ["O", 0.7495, 0.5032, 0.8464], ["O", 0.985, 0.497, 0.8404], ["O", 0.2517, 0.8015, 0.8201], ["Ba", 0.7151, 0.5021, 0.9165], ["O", 0.2333, 0.0813, 0.7748], ["Ba", 0.4984, 0.4501, 0.815], ["O", 0.9387, 0.9154, 0.5951], ["Ba", 0.6288, 0.0913, 0.8721], ["O", 0.3861, 0.0749, 0.925], ["Si", 0.8235, 0.7453, 0.7514], ["Si", 0.2126, 0.9901, 0.6782], ["Ba", 0.0585, 0.3309, 0.8132], ["O", 0.3306, 0.1428, 0.5992], ["O", 0.5301, 0.9084, 0.8303], ["Si", 0.5275, 0.6691, 0.9512], ["O", 0.8961, 0.3937, 0.7734], ["O", 0.531, 0.977, 0.9633], ["Ba", 0.555, 0.1448, 0.6924], ["O", 0.4277, 0.1683, 0.8735], ["O", 0.6623, 0.8358, 0.9629], ["Ba", 0.9868, 0.6437, 0.7968], ["O", 0.4382, 0.8485, 0.7802], ["O", 0.5728, 0.2642, 0.9627], ["O", 0.0306, 0.0291, 0.9649], ["O", 0.3788, 0.6427, 0.8153], ["O", 0.7301, 0.6332, 0.7755], ["Ba", 0.4531, 0.7067, 0.87], ["Ba", 0.839, 0.528, 0.6827], ["Ba", 0.9396, 0.9101, 0.9151], ["O", 0.096, 0.3519, 0.7511], ["Si", 0.1486, 0.1802, 0.9528], ["O", 0.683, 0.357, 0.597], ["O", 0.8395, 0.7014, 0.8839], ["O", 0.748, 0.2622, 0.835], ["Si", 0.8268, 0.4064, 0.8514], ["O", 0.5323, 0.6737, 0.9202], ["Ba", 0.2403, 0.8787, 0.7475], ["O", 0.9994, 0.5199, 0.9645], ["Ba", 0.3, 0.3257, 0.8848], ["O", 0.8931, 0.0937, 0.7973], ["Ba", 0.5329, 0.382, 0.6291], ["O", 0.3006, 0.7787, 0.5859], ["O", 0.771, 0.8583, 0.7472], ["Ba", 0.3611, 0.5802, 0.7591], ["O", 0.4111, 0.3522, 0.7618], ["Si", 0.4407, 0.2196, 0.9424], ["O", 0.8665, 0.6693, 0.9628], ["O", 0.1172, 0.2973, 0.5969], ["Ba", 0.6688, 0.7436, 0.693], ["Ba", 0.0196, 0.3868, 0.9198], ["O", 0.553, 0.5518, 0.9655], ["O", 0.4315, 0.6072, 0.7119], ["Ba", 0.1075, 0.7096, 0.8706], ["Ba", 0.0195, 0.084, 0.7544], ["O", 0.0119, 0.5231, 0.5979], ["O", 0.1278, 0.6034, 0.7518], ["O", 0.1344, 0.0599, 0.6947], ["O", 0.1814, 0.4028, 0.6648], ["Si", 0.6752, 0.9945, 0.9501], ["O", 0.4768, 0.2199, 0.7985], ["O", 0.7387, 0.6421, 0.6491], ["O", 0.6461, 0.6687, 0.848], ["O", 0.8056, 0.6608, 0.7238], ["Ba", 0.3866, 0.9578, 0.6249], ["Ba", 0.8331, 0.2559, 0.6175], ["Si", 0.3342, 0.0372, 0.8925], ["O", 0.8558, 0.0538, 0.6473], ["O", 0.6863, 0.9952, 0.9188], ["O", 0.4515, 0.7833, 0.6515], ["Si", 0.3941, 0.7992, 0.8111], ["Ba", 0.7325, 0.8468, 0.8043], ["O", 0.2219, 0.5591, 0.8947], ["Si", 0.0066, 0.6643, 0.9534], ["O", 0.0178, 0.6612, 0.922]]}, "structure_after_r2scan": {"lattice_angstrom": [[9.567, 5.524, 0.0], [-9.567, 5.524, 0.0], [0.0, 0.0, 50.21]], "sites_fractional": [["Ga", 0.997, 0.5022, 0.5612], ["Ga", 0.193, 0.8327, 0.5578], ["Ga", 0.0013, 0.9959, 0.5616], ["Ga", 0.1546, 0.3264, 0.5618], ["Ga", 0.3282, 0.6784, 0.5563], ["Ga", 0.3286, 0.1598, 0.562], ["Ga", 0.4948, 0.5038, 0.563], ["Ga", 0.6701, 0.8456, 0.5554], ["Ga", 0.5082, 0.9915, 0.5584], ["Ga", 0.6572, 0.3267, 0.5618], ["Ga", 0.8354, 0.6681, 0.5522], ["Ga", 0.8104, 0.1467, 0.5569], ["N", 0.1567, 0.657, 0.5433], ["N", 0.3445, 0.0049, 0.5454], ["N", 0.1635, 0.1641, 0.5474], ["N", 0.3261, 0.5025, 0.5486], ["N", 0.5007, 0.8278, 0.5431], ["N", 0.4939, 0.3361, 0.5486], ["N", 0.6675, 0.6721, 0.5473], ["N", 0.8414, 0.9995, 0.5444], ["N", 0.6598, 0.1689, 0.5443], ["N", 0.8259, 0.4958, 0.5469], ["N", 0.0125, 0.8318, 0.5479], ["N", 0.9852, 0.3259, 0.5482], ["Ga", 0.1646, 0.665, 0.5059], ["Ga", 0.3358, 0.0024, 0.5072], ["Ga", 0.1669, 0.1669, 0.5086], ["Ga", 0.3316, 0.4994, 0.5087], ["Ga", 0.4995, 0.8332, 0.5053], ["Ga", 0.4987, 0.3331, 0.5092], ["Ga", 0.6641, 0.6661, 0.507], ["Ga", 0.8357, 0.0011, 0.5062], ["Ga", 0.6655, 0.1677, 0.5067], ["Ga", 0.8325, 0.4964, 0.5075], ["Ga", 0.0043, 0.8359, 0.5074], ["Ga", 0.9984, 0.3326, 0.5087], ["N", 0.0, 0.5, 0.4943], ["N", 0.1667, 0.8333, 0.4943], ["N", 0.0, 0.0, 0.4943], ["N", 0.1667, 0.3333, 0.4943], ["N", 0.3333, 0.6667, 0.4943], ["N", 0.3333, 0.1667, 0.4943], ["N", 0.5, 0.5, 0.4943], ["N", 0.6667, 0.8333, 0.4943], ["N", 0.5, 0.0, 0.4943], ["N", 0.6667, 0.3333, 0.4943], ["N", 0.8333, 0.6667, 0.4943], ["N", 0.8333, 0.1667, 0.4943], ["Ga", 0.0, 0.5, 0.4554], ["Ga", 0.1667, 0.8333, 0.4554], ["Ga", 0.0, 0.0, 0.4554], ["Ga", 0.1667, 0.3333, 0.4554], ["Ga", 0.3333, 0.6667, 0.4554], ["Ga", 0.3333, 0.1667, 0.4554], ["Ga", 0.5, 0.5, 0.4554], ["Ga", 0.6667, 0.8333, 0.4554], ["Ga", 0.5, 0.0, 0.4554], ["Ga", 0.6667, 0.3333, 0.4554], ["Ga", 0.8333, 0.6667, 0.4554], ["Ga", 0.8333, 0.1667, 0.4554], ["N", 0.1667, 0.6667, 0.4426], ["N", 0.3333, 1.0, 0.4426], ["N", 0.1667, 0.1667, 0.4426], ["N", 0.3333, 0.5, 0.4426], ["N", 0.5, 0.8333, 0.4426], ["N", 0.5, 0.3333, 0.4426], ["N", 0.6667, 0.6667, 0.4426], ["N", 0.8333, 1.0, 0.4426], ["N", 0.6667, 0.1667, 0.4426], ["N", 0.8333, 0.5, 0.4426], ["N", 0.0, 0.8333, 0.4426], ["N", 1.0, 0.3333, 0.4426], ["Ga", 0.1667, 0.6667, 0.4036], ["Ga", 0.3333, 1.0, 0.4036], ["Ga", 0.1667, 0.1667, 0.4036], ["Ga", 0.3333, 0.5, 0.4036], ["Ga", 0.5, 0.8333, 0.4036], ["Ga", 0.5, 0.3333, 0.4036], ["Ga", 0.6667, 0.6667, 0.4036], ["Ga", 0.8333, 1.0, 0.4036], ["Ga", 0.6667, 0.1667, 0.4036], ["Ga", 0.8333, 0.5, 0.4036], ["Ga", 0.0, 0.8333, 0.4036], ["Ga", 1.0, 0.3333, 0.4036], ["N", 0.0, 0.5, 0.3909], ["N", 0.1667, 0.8333, 0.3909], ["N", 0.0, 0.0, 0.3909], ["N", 0.1667, 0.3333, 0.3909], ["N", 0.3333, 0.6667, 0.3909], ["N", 0.3333, 0.1667, 0.3909], ["N", 0.5, 0.5, 0.3909], ["N", 0.6667, 0.8333, 0.3909], ["N", 0.5, 0.0, 0.3909], ["N", 0.6667, 0.3333, 0.3909], ["N", 0.8333, 0.6667, 0.3909], ["N", 0.8333, 0.1667, 0.3909], ["Ga", 0.0, 0.5, 0.3519], ["Ga", 0.1667, 0.8333, 0.3519], ["Ga", 0.0, 0.0, 0.3519], ["Ga", 0.1667, 0.3333, 0.3519], ["Ga", 0.3333, 0.6667, 0.3519], ["Ga", 0.3333, 0.1667, 0.3519], ["Ga", 0.5, 0.5, 0.3519], ["Ga", 0.6667, 0.8333, 0.3519], ["Ga", 0.5, 0.0, 0.3519], ["Ga", 0.6667, 0.3333, 0.3519], ["Ga", 0.8333, 0.6667, 0.3519], ["Ga", 0.8333, 0.1667, 0.3519], ["N", 0.1667, 0.6667, 0.3392], ["N", 0.3333, 1.0, 0.3392], ["N", 0.1667, 0.1667, 0.3392], ["N", 0.3333, 0.5, 0.3392], ["N", 0.5, 0.8333, 0.3392], ["N", 0.5, 0.3333, 0.3392], ["N", 0.6667, 0.6667, 0.3392], ["N", 0.8333, 1.0, 0.3392], ["N", 0.6667, 0.1667, 0.3392], ["N", 0.8333, 0.5, 0.3392], ["N", 0.0, 0.8333, 0.3392], ["N", 1.0, 0.3333, 0.3392], ["H", 0.3333, 1.0, 0.3188], ["H", 0.1667, 0.1667, 0.3188], ["H", 0.3333, 0.5, 0.3188], ["H", 0.5, 0.8333, 0.3188], ["H", 0.6667, 0.6667, 0.3188], ["H", 0.6667, 0.1667, 0.3188], ["H", 0.8333, 0.5, 0.3188], ["H", 0.0, 0.8333, 0.3188], ["H", 1.0, 0.3333, 0.3188], ["Ga", 0.9986, 0.4995, 0.0007], ["Ga", 0.1682, 0.8329, 0.0009], ["Ga", 0.0038, 0.0026, 0.0004], ["Ga", 0.1679, 0.3368, 0.0022], ["Ga", 0.3396, 0.6665, 0.0005], ["Ga", 0.3313, 0.1705, 0.0009], ["Ga", 0.5047, 0.5059, 0.0002], ["Ga", 0.6698, 0.8356, 0.0013], ["Ga", 0.5057, 0.0, 0.9986], ["Ga", 0.6542, 0.3248, 0.9975], ["Ga", 0.8346, 0.6671, 0.9993], ["Ga", 0.8334, 0.1652, 0.9996], ["N", 0.1708, 0.6658, 0.0129], ["N", 0.3376, 0.0034, 0.0108], ["N", 0.1674, 0.1682, 0.0142], ["N", 0.3367, 0.5006, 0.0136], ["N", 0.5029, 0.8351, 0.0135], ["N", 0.498, 0.3361, 0.0125], ["N", 0.6731, 0.6716, 0.0133], ["N", 0.8365, 0.0006, 0.013], ["N", 0.667, 0.1681, 0.0121], ["N", 0.8254, 0.4941, 0.0115], ["N", 0.0016, 0.8344, 0.0128], ["N", 0.9975, 0.333, 0.0127], ["Ga", 0.1676, 0.6663, 0.0517], ["Ga", 0.3346, 0.0005, 0.0511], ["Ga", 0.1667, 0.1666, 0.0524], ["Ga", 0.3343, 0.5004, 0.0521], ["Ga", 0.5003, 0.8338, 0.0519], ["Ga", 0.5004, 0.3343, 0.0515], ["Ga", 0.6681, 0.6677, 0.0519], ["Ga", 0.8339, 0.0001, 0.0518], ["Ga", 0.6667, 0.1673, 0.0511], ["Ga", 0.8311, 0.4986, 0.0509], ["Ga", 0.9996, 0.8334, 0.0516], ["Ga", 0.999, 0.333, 0.0517], ["N", 0.0, 0.5, 0.0645], ["N", 0.1667, 0.8333, 0.0645], ["N", 0.0, 0.0, 0.0645], ["N", 0.1667, 0.3333, 0.0645], ["N", 0.3333, 0.6667, 0.0645], ["N", 0.3333, 0.1667, 0.0645], ["N", 0.5, 0.5, 0.0645], ["N", 0.6667, 0.8333, 0.0645], ["N", 0.5, 0.0, 0.0645], ["N", 0.6667, 0.3333, 0.0645], ["N", 0.8333, 0.6667, 0.0645], ["N", 0.8333, 0.1667, 0.0645], ["Ga", 0.0, 0.5, 0.1035], ["Ga", 0.1667, 0.8333, 0.1035], ["Ga", 0.0, 0.0, 0.1035], ["Ga", 0.1667, 0.3333, 0.1035], ["Ga", 0.3333, 0.6667, 0.1035], ["Ga", 0.3333, 0.1667, 0.1035], ["Ga", 0.5, 0.5, 0.1035], ["Ga", 0.6667, 0.8333, 0.1035], ["Ga", 0.5, 0.0, 0.1035], ["Ga", 0.6667, 0.3333, 0.1035], ["Ga", 0.8333, 0.6667, 0.1035], ["Ga", 0.8333, 0.1667, 0.1035], ["N", 0.1667, 0.6667, 0.1162], ["N", 0.3333, 1.0, 0.1162], ["N", 0.1667, 0.1667, 0.1162], ["N", 0.3333, 0.5, 0.1162], ["N", 0.5, 0.8333, 0.1162], ["N", 0.5, 0.3333, 0.1162], ["N", 0.6667, 0.6667, 0.1162], ["N", 0.8333, 1.0, 0.1162], ["N", 0.6667, 0.1667, 0.1162], ["N", 0.8333, 0.5, 0.1162], ["N", 0.0, 0.8333, 0.1162], ["N", 1.0, 0.3333, 0.1162], ["Ga", 0.1667, 0.6667, 0.1552], ["Ga", 0.3333, 1.0, 0.1552], ["Ga", 0.1667, 0.1667, 0.1552], ["Ga", 0.3333, 0.5, 0.1552], ["Ga", 0.5, 0.8333, 0.1552], ["Ga", 0.5, 0.3333, 0.1552], ["Ga", 0.6667, 0.6667, 0.1552], ["Ga", 0.8333, 1.0, 0.1552], ["Ga", 0.6667, 0.1667, 0.1552], ["Ga", 0.8333, 0.5, 0.1552], ["Ga", 0.0, 0.8333, 0.1552], ["Ga", 1.0, 0.3333, 0.1552], ["N", 0.0, 0.5, 0.1679], ["N", 0.1667, 0.8333, 0.1679], ["N", 0.0, 0.0, 0.1679], ["N", 0.1667, 0.3333, 0.1679], ["N", 0.3333, 0.6667, 0.1679], ["N", 0.3333, 0.1667, 0.1679], ["N", 0.5, 0.5, 0.1679], ["N", 0.6667, 0.8333, 0.1679], ["N", 0.5, 0.0, 0.1679], ["N", 0.6667, 0.3333, 0.1679], ["N", 0.8333, 0.6667, 0.1679], ["N", 0.8333, 0.1667, 0.1679], ["Ga", 0.0, 0.5, 0.2069], ["Ga", 0.1667, 0.8333, 0.2069], ["Ga", 0.0, 0.0, 0.2069], ["Ga", 0.1667, 0.3333, 0.2069], ["Ga", 0.3333, 0.6667, 0.2069], ["Ga", 0.3333, 0.1667, 0.2069], ["Ga", 0.5, 0.5, 0.2069], ["Ga", 0.6667, 0.8333, 0.2069], ["Ga", 0.5, 0.0, 0.2069], ["Ga", 0.6667, 0.3333, 0.2069], ["Ga", 0.8333, 0.6667, 0.2069], ["Ga", 0.8333, 0.1667, 0.2069], ["N", 0.1667, 0.6667, 0.2197], ["N", 0.3333, 1.0, 0.2197], ["N", 0.1667, 0.1667, 0.2197], ["N", 0.3333, 0.5, 0.2197], ["N", 0.5, 0.8333, 0.2197], ["N", 0.5, 0.3333, 0.2197], ["N", 0.6667, 0.6667, 0.2197], ["N", 0.8333, 1.0, 0.2197], ["N", 0.6667, 0.1667, 0.2197], ["N", 0.8333, 0.5, 0.2197], ["N", 0.0, 0.8333, 0.2197], ["N", 1.0, 0.3333, 0.2197], ["H", 0.3333, 1.0, 0.24], ["H", 0.1667, 0.1667, 0.24], ["H", 0.3333, 0.5, 0.24], ["H", 0.5, 0.8333, 0.24], ["H", 0.6667, 0.6667, 0.24], ["H", 0.6667, 0.1667, 0.24], ["H", 0.8333, 0.5, 0.24], ["H", 0.0, 0.8333, 0.24], ["H", 1.0, 0.3333, 0.24], ["O", 0.3536, 0.9672, 0.6952], ["O", 0.1693, 0.989, 0.8903], ["O", 0.2796, 0.3356, 0.8359], ["Ba", 0.9839, 0.2774, 0.6851], ["O", 0.37, 0.9246, 0.885], ["O", 0.8171, 0.3538, 0.6614], ["O", 0.4006, 0.1758, 0.6622], ["O", 0.3079, 0.1933, 0.9625], ["O", 0.1827, 0.9203, 0.6543], ["O", 0.1296, 0.1979, 0.9213], ["Si", 0.4168, 0.2508, 0.7673], ["Ba", 0.2928, 0.5631, 0.6183], ["O", 0.9139, 0.4215, 0.721], ["O", 0.6312, 0.4519, 0.6949], ["Ba", 0.2728, 0.0998, 0.826], ["Si", 0.7928, 0.6926, 0.8534], ["Ba", 0.6747, 0.1665, 0.7894], ["Ba", 0.3144, 0.7096, 0.6827], ["O", 0.5061, 0.5428, 0.5983], ["Si", 0.0193, 0.4762, 0.7469], ["O", 0.6668, 0.0069, 0.5831], ["O", 0.8112, 0.1275, 0.9638], ["Ba", 0.7081, 0.4685, 0.7462], ["O", 0.1605, 0.3252, 0.966], ["Ba", 0.1356, 0.1452, 0.6305], ["Ba", 0.01, 0.767, 0.6176], ["O", 0.9189, 0.7962, 0.8339], ["O", 0.3838, 0.664, 0.9649], ["O", 0.49, 0.2027, 0.7443], ["Ba", 0.3244, 0.7932, 0.9287], ["O", 0.1499, 0.8044, 0.9647], ["O", 0.8255, 0.396, 0.8827], ["Ba", 0.3743, 0.3783, 0.7007], ["O", 0.4702, 0.3499, 0.9226], ["O", 0.0041, 0.8796, 0.7656], ["Ba", 0.7183, 0.8695, 0.6255], ["O", 0.7465, 0.525, 0.847], ["O", 0.9824, 0.5216, 0.8387], ["O", 0.2656, 0.8347, 0.8209], ["Ba", 0.7221, 0.5189, 0.9159], ["O", 0.2584, 0.1285, 0.7737], ["Ba", 0.5111, 0.4982, 0.8121], ["O", 0.9496, 0.9437, 0.5959], ["Ba", 0.632, 0.1136, 0.8719], ["O", 0.3933, 0.0858, 0.9246], ["Si", 0.8502, 0.7974, 0.7519], ["Si", 0.2742, 0.0346, 0.6779], ["Ba", 0.0788, 0.376, 0.8129], ["O", 0.2958, 0.1019, 0.5963], ["O", 0.5459, 0.9447, 0.8279], ["Si", 0.5226, 0.6716, 0.9508], ["O", 0.9184, 0.4421, 0.7734], ["O", 0.5315, 0.9819, 0.9626], ["Ba", 0.6079, 0.212, 0.6943], ["O", 0.4255, 0.1807, 0.8733], ["O", 0.66, 0.8383, 0.9622], ["Ba", 0.0098, 0.6886, 0.7966], ["O", 0.4396, 0.8938, 0.7783], ["O", 0.579, 0.2719, 0.9625], ["O", 0.0367, 0.0388, 0.9642], ["O", 0.3938, 0.6824, 0.8114], ["O", 0.7439, 0.6832, 0.7743], ["Ba", 0.4453, 0.7255, 0.8659], ["Ba", 0.8935, 0.589, 0.6835], ["Ba", 0.9377, 0.9295, 0.9148], ["O", 0.1131, 0.3985, 0.7491], ["Si", 0.1549, 0.1908, 0.9523], ["O", 0.6581, 0.3012, 0.5975], ["O", 0.8438, 0.7222, 0.8841], ["O", 0.743, 0.2842, 0.8347], ["Si", 0.8259, 0.4292, 0.8506], ["O", 0.5227, 0.6748, 0.9195], ["Ba", 0.2534, 0.9292, 0.7436], ["O", 1.0, 0.5232, 0.9643], ["Ba", 0.3165, 0.3587, 0.8856], ["O", 0.9114, 0.1386, 0.7969], ["Ba", 0.598, 0.4304, 0.6332], ["O", 0.3217, 0.8114, 0.5833], ["O", 0.7991, 0.9079, 0.7437], ["Ba", 0.3724, 0.6287, 0.7562], ["O", 0.4251, 0.3982, 0.7587], ["Si", 0.4475, 0.2294, 0.9422], ["O", 0.8689, 0.6735, 0.9626], ["O", 0.131, 0.3176, 0.5975], ["Ba", 0.7042, 0.7757, 0.6945], ["Ba", 0.0215, 0.4014, 0.9181], ["O", 0.55, 0.5562, 0.9651], ["O", 0.4625, 0.6503, 0.7097], ["Ba", 0.1033, 0.731, 0.8703], ["Ba", 0.0437, 0.1345, 0.755], ["O", 0.0168, 0.5462, 0.5965], ["O", 0.1333, 0.6458, 0.746], ["O", 0.1908, 0.0873, 0.697], ["O", 0.2128, 0.4368, 0.6637], ["Si", 0.6756, 0.9984, 0.9497], ["O", 0.5064, 0.2763, 0.795], ["O", 0.7949, 0.6853, 0.6456], ["O", 0.6516, 0.6997, 0.8484], ["O", 0.8519, 0.7138, 0.7252], ["Ba", 0.4337, 0.0096, 0.6233], ["Ba", 0.8734, 0.2905, 0.6179], ["Si", 0.3349, 0.0492, 0.8925], ["O", 0.8827, 0.0908, 0.6498], ["O", 0.6903, 0.0017, 0.9183], ["O", 0.4677, 0.8047, 0.6442], ["Si", 0.4071, 0.8395, 0.8091], ["Ba", 0.7605, 0.8891, 0.806], ["O", 0.2212, 0.5713, 0.8928], ["Si", 0.0089, 0.6684, 0.9532], ["O", 0.0188, 0.6624, 0.9217]]}, "definitions": "The barrier for holes is the channel's valence edge less the insulator's, and that for electrons is the insulator's conduction edge less the channel's. By our own rule, the glass's valence edge passes over one filled level for every 20 anions, which in oxides usually puts it 0.2 to 0.7 eV under the highest, and with nitrogen can put it further. Its conduction edge passes over up to as many empty levels that are spread over fewer than ten atoms.", "run_times": ["r²SCAN and HSE06 on the channel's crystal (4 atoms): 11 s on 16 vCPUs (Intel Xeon).", "melt, quench and vibrations of the glass with PET-MAD, 6 runs (99 atoms): 3,023 to 3,166 s each on 4 vCPUs (AMD EPYC).", "r²SCAN relaxation of the glass in the DFT code, 6 runs (99 atoms): 298 to 809 s each on 16 vCPUs (AMD EPYC, Intel Xeon).", "levels of the glass in the DFT code, once with HSE06 and twice with dielectric-dependent PBE0, 6 runs (99 atoms): 233 to 550 s each on 16 vCPUs (AMD EPYC, Intel Xeon).", "melt and quench of the insulator on the channel with PET-MAD, 10 runs (278 atoms): 773 to 8,882 s each on 16 vCPUs (AMD EPYC, Intel Xeon).", "r²SCAN relaxation of the stack in the DFT code, 10 runs (368 atoms): 432 to 838 s each on 16 vCPUs (AMD EPYC)."]}